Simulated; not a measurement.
{"formula": "ScAlF6", "space_group": "Fm-3m", "property": "relaxed structure and formation energy", "method": {"name": "r²SCAN", "program": "dft", "known_error": "On oxides and halides in our tests, it missed measured formation enthalpies by 0.07 eV per atom and volumes by 1% on average. Its competing phases and elements may have used any of our builds. Put on one zero, their energies agreed within 0.13 meV per atom in nine of ten, but about one magnetic run in fifty ended in another state."}, "notes": ["A learned potential took the relaxation's first steps, and DFT finished it. No distortion of lower symmetry was looked for, except any that an order of spins or orbitals brings, so the crystal may be unstable against one.", "The hull is built from a list of measured and predicted phases of these elements, in the same method. Most of those were relaxed by a learned potential and then loosely by DFT, which in a few left the potential's cell as it was.", "In our tests the cohesive energies of 22 transition metals missed by 0.4 eV per atom on average, and a compound carries its elements' errors in proportion.", "The formation energy is relative to hcp Sc (ferromagnetic in r²SCAN, unlike the real metal; the moments lower that metal by about 40 meV per Sc atom), fcc Al and F₂ molecules.", "The gap of a halide in r²SCAN is typically 25 to 35% too narrow, by our tests."], "structure": {"cell": {"a": 7.626}, "sites": [["Sc", "4a", 0, 0, 0], ["Al", "4b", 0.5, 0.5, 0.5], ["F", "24e", 0.2636, 0, 0]], "relaxed_in": "r²SCAN", "before_relaxation": {"source": "a calculated one, made by putting other elements into a structure from the Materials Project or the Crystallography Open Database and relaxing it with the learned potential PET-OMat", "space_group": "Fm-3m", "cell": {"a": 7.708}, "sites": [["Sc", "4a", 0, 0, 0], ["Al", "4b", 0.5, 0.5, 0.5], ["F", "24e", 0.2633, 0, 0]]}}, "values": {"formation_energy_eV_per_atom": -4.065, "energy_above_hull_meV_per_atom": 0, "cohesive_energy_eV_per_atom": 5.68, "band_gap_eV": 7.34, "gap_is_direct": true, "least_direct_gap_eV": 7.34, "density_g_per_cm3": 2.78, "volume_Å3_per_atom": 13.86, "magnetic_order": "none", "dimensions_of_bonding": 3, "is_polar": false, "nearest_neighbours_Å": {"Al–F": 1.8, "Sc–F": 2.01}, "neighbours": {"Sc": "6 F at 2.01 Å [ScF₆ octahedron]", "Al": "6 F at 1.80 Å [AlF₆ octahedron]", "F": "1 Al at 1.80 Å and 1 Sc at 2.01 Å (Al–F–Sc 180°)"}, "shortest_distances_of_other_pairs_Å": {"Sc–Al": 3.81}, "lowest_mixture_of_other_formulas": [{"formula": "AlF3", "space_group": "R-3c", "share_of_atoms": 0.5, "formation_energy_eV_per_atom": -3.87, "structure_is_from": "the Materials Project"}, {"formula": "ScF3", "space_group": "Pm-3m", "share_of_atoms": 0.5, "formation_energy_eV_per_atom": -4.256, "structure_is_from": "the Materials Project"}], "energy_above_that_mixture_meV_per_atom": -2}, "notes_on_the_results": {"notes": ["Through its 6 F, Sc shares corners with 6 Al. Through its 6 F, Al shares corners with 6 Sc.", "Another structure of this formula, one from Alexandria in space group R-3, lies 3 meV per atom below the crystal, which counts as a tie, and its volume is about 7% smaller.", "The relaxed crystal is itself among the listed phases, one from our own calculations.", "No moments survive from a start with parallel spins.", "The band gap is direct, at Γ."]}, "run_times": {"relaxation_and_ground_state": ["The learned potential PET-MAD, first guess at the structure, which DFT may not use (8 atoms): 10 s on 4 vCPUs (Intel Xeon).", "r²SCAN single point, 2 runs (8 atoms): 5 s (5×5×5 k-mesh, spin-polarised) and 5 s (7×7×7 k-mesh) on 4 vCPUs (AMD EPYC).", "r²SCAN relaxation (8 atoms, 5×5×5 k-mesh, 5 steps): 6 s on 4 vCPUs (AMD EPYC).", "r²SCAN single point with band energies, 2 runs (8 atoms, 5×5×5 k-mesh): 4 s (bands at 2 k-points) and 6 s (bands at 29 k-points) on 4 vCPUs (AMD EPYC).", "Together these used 2.4 vCPU-minutes."]}}